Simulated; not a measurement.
{"formula": "Cu6SnWS8", "space_group": "F-43m", "property": "electronic permittivity and Born charges", "method": {"name": "HSE06 perturbation theory, with the ions held, on the structure from r²SCAN", "program": "dft", "known_error": "In our tests of HSE06 on 19 crystals without moments, the electronic permittivity was typically 2% from the measured one, and at worst 35% too low."}, "notes": ["The indices and the reflectance, at normal incidence, hold well below the gap and above the vibrations, and the polarisability is by Clausius and Mossotti's relation.", "Tensors have x along a and y in the plane of a and b, and a Born tensor is that of the atom at its site's listed position, with a row for each direction of the field. An element's sites are numbered in the structure's order.", "The structure's stability wasn't tested in HSE06.", "The values leave out spin–orbit coupling.", "The remaining notes are on the crystal's structure and ground state.", "r²SCAN puts Cu's and Ag's filled d levels too high, so such a compound's gap is typically 0.6 to 1.1 eV too narrow, and can close."], "caution": "Some of these results are doubtful; see the notes after them.", "values": {"electronic_permittivity": 6.14, "refractive_index": 2.48, "principal_refractive_indices": [2.478, 2.478, 2.478], "birefringence": 0.0, "reflectance_below_the_gap": 0.181, "electronic_polarisability_Å3_per_formula_unit": 47.6, "electronic_permittivity_tensor": [[6.14, 0, 0], [0, 6.14, 0], [0, 0, 6.14]], "born_charges_e": [{"site": "Cu", "mean": 0.59, "tensor": [[0.43, 0, 0], [0, 0.67, 0.46], [0, 0.46, 0.67]]}, {"site": "Sn", "mean": 2.8}, {"site": "W", "mean": 1.16}, {"site": "S1", "mean": -1.43, "tensor": [[-1.43, -0.41, -0.41], [-0.41, -1.43, -0.41], [-0.41, -0.41, -1.43]]}, {"site": "S2", "mean": -0.45, "tensor": [[-0.45, -0.42, -0.42], [-0.42, -0.45, -0.42], [-0.42, -0.42, -0.45]]}]}, "structure": {"cell": {"a": 10.808}, "sites": [["Cu", "24f", 0.2515, 0, 0], ["Sn", "4c", 0.25, 0.25, 0.25], ["W", "4a", 0, 0, 0], ["S", "16e", 0.3803, 0.3803, 0.3803], ["S", "16e", 0.8795, 0.8795, 0.8795]], "relaxed_in": "r²SCAN", "starting_structure": "a calculated one from the Materials Cloud three-dimensional crystals database, as copied in the data set Massive Atomic Diversity"}, "ground_state": {"method": "r²SCAN", "program": "dft", "energy_above_hull_meV_per_atom": 0, "magnetic_order": "none"}, "notes_on_the_results": {"notes": ["The DFT code puts the error of ε∞ from its k-points at 0.1, or 1.6% of its mean, which is within the 5% that we allow.", "Where the gap without exact exchange is narrow or closed, as it is here, HSE06's electronic permittivity can be far off.", "The remaining notes are on the crystal's structure and ground state.", "Learned potentials relaxed some other structures of this formula and put them higher, and DFT didn't calculate them, so one may still be lower."]}, "run_times": {"this_property": ["HSE06 single point (16 atoms, 3×3×3 k-mesh): 22 s on 16 vCPUs (AMD EPYC).", "HSE06 DFPT permittivity and Born charges with their ground state (16 atoms, 3×3×3 k-mesh, 6×6×6 k-mesh for the field's response in a reduced basis, 2×2×2 k-mesh for the exact exchange in that response): 12 min on 32 vCPUs (AMD EPYC).", "Together these used 6.4 vCPU-hours."]}}